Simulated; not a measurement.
{"formula": "Lu3Ir", "space_group": "Pnma", "property": "orbital make-up of the electronic states", "method": {"name": "r²SCAN, with Löwdin's projections of the states", "program": "our DFT code", "known_error": "In our tests on 61 crystals, our DFT code and VASP agreed within 0.05 eV on a centre and 1 point on a share nine times in ten, but another choice of orbitals often changes a share by 10 to 60% of itself, and typically moves a centre by 0.1 eV, or by 0.3 for an early metal's d and 0.7 for a metal's p."}, "notes": ["Our DFT code projects the states on free atoms' orbitals, made orthogonal by Löwdin's method, and our own script averages over energy, so counts and shares are approximate.", "A shell's centre is the mean energy of the middle 80% of its filled states, over all its element's atoms, and its marks are the means around their 10% and 90% points. Its count includes its share of the bonds, so a formally empty shell has one too.", "Energies are from the Fermi level, and states are counted down to −12 eV, or −17 for Lu 5d. A shell may have gaps between its marks, so its centre is a mean and needn't be a level. Weight in a distant band can pull a mark far out, and the centre too.", "Densities of states are of both spins, and are converged to about 5%, except beside narrow peaks and in dips. Those at the Fermi level are averaged over about 0.1 eV, so beside a steep edge they take in its tail.", "The rest of the states lies in shells that aren't named, such as most elements' outer s, or in no orbital, as between the atoms. Most metals' empty p shells aren't projected on, so their neighbours' counts and shares take in part of that weight.", "The d shell of Lu is wide enough to take in part of the neighbours' states, so its weight in the filled states and at the Fermi level can be too high.", "r²SCAN puts Lu's filled 4f levels too high, so their centre is too shallow.", "These states are calculated without spin–orbit coupling, which would split Ir 5d and Lu 4f."], "structure": {"cell": {"a": 7.08, "b": 8.796, "c": 6.298}, "sites": [["Lu", "4c", 0.0333, 0.25, 0.1153], ["Lu", "8d", 0.1765, 0.059, 0.6775], ["Ir", "4c", 0.3907, 0.25, 0.9694]], "relaxed_in": "r²SCAN", "starting_structure": "a calculated one from the Materials Project"}, "values": {"filled_shells": {"Lu 5d": {"electrons_per_atom": 2.1, "centre_eV": -2.12, "lower_mark_eV": -4.1, "upper_mark_eV": -0.3}, "Lu 4f": {"electrons_per_atom": 14.0, "centre_eV": -5.03, "lower_mark_eV": -5.1, "upper_mark_eV": -5.0}, "Ir 5d": {"electrons_per_atom": 8.1, "centre_eV": -3.04, "lower_mark_eV": -3.8, "upper_mark_eV": -2.1}}, "states_at_the_fermi_level_per_eV_per_atom": 0.66, "mean_states_per_eV_per_atom_in_ranges_from_the_fermi_level": {"−1.5 to 0 eV": 0.57, "−0.3 to 0 eV": 0.66, "0 to 0.3 eV": 0.8, "0 to 1.5 eV": 0.96}, "shares_at_the_fermi_level_percent": {"Lu 5d": 75, "Ir 5d": 7, "the rest": 18}, "states_at_the_fermi_level_per_eV_per_atom_of_its_element": {"Lu 5d": 0.66, "Lu 4f": 0.002, "Ir 5d": 0.2}}, "ground_state": {"method": "r²SCAN", "program": "our DFT code", "energy_above_hull_meV_per_atom": 0, "magnetic_order": "none"}, "notes_on_the_results": {"notes": ["Within 1.5 eV of the Fermi level the density of states, per eV and atom and averaged over about 0.1 eV, is highest (1.26) at +1.30 eV. Within 1.5 eV of the Fermi level it is lowest (0.26) at −1.30 eV."]}, "run_times": {"this_property": ["Our DFT code, r²SCAN single point with density of states (16 atoms, 120 k-points, 880-point k-mesh for the density of states): 1.8 min on 16 vCPUs (AMD EPYC)."]}}